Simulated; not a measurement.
{"formula": "C10H8CaCuO11", "space_group": "C2/c", "property": "effective masses", "method": {"name": "r²SCAN+rVV10 without spin–orbit coupling or phonons, as the bare bands' conductivity masses, averaged over each edge's carriers at 300 K", "program": "The DFT code and BoltzTraP2 26.3.1"}, "notes": ["A carrier's mass is the harmonic mean over directions.", "The distance to the next band is the least at one k-point, among the states within 0.1 eV of the edge.", "A density-of-states mass is that of one band with both spins which would hold as many carriers.", "The moments are held in their order, which a real crystal may have lost at 300 K. Another order, even of nearly the same energy, can halve or double a heavy mass.", "Values are capped at 50 mₑ. A heavier mass is only rough, and the interpolation's noise can make it far too light.", "Coordinates of k are in the reciprocal axes of the conventional cell.", "The remaining notes are on the crystal's structure and ground state.", "r²SCAN binds monovalent Cu in oxides too weakly against divalent Cu and the metal, by about 0.1 eV for each Cu atom in our test against measurement. So it makes Cu₂O unstable against CuO and Cu, though the real one is stable.", "Without a U, the gap in r²SCAN+rVV10 of a compound with moments on an open d shell can be several times too narrow.", "r²SCAN+rVV10 can choose the wrong magnetic order, or give one to a crystal that really has none."], "caution": "Some of these results are doubtful; see the notes after them.", "structure": {"cell": {"a": 13.542, "b": 14.019, "c": 8.889, "beta": 129.51}, "sites": [["Ca", "4e", 0, 0.1038, 0.25], ["Cu", "4e", 0, 0.3903, 0.25], ["H", "8f", -0.0098, 0.4117, 0.6523], ["H", "8f", 0.1004, 0.1348, 0.9723], ["H", "8f", 0.2142, 0.4471, 0.5589], ["H", "8f", 0.2171, 0.3377, 0.5701], ["C", "8f", 0.1393, 0.2885, 0.1828], ["C", "8f", 0.1551, 0.0888, 0.7398], ["C", "8f", 0.1664, 0.1851, 0.9853], ["C", "8f", 0.203, 0.2667, 0.0984], ["C", "8f", 0.2117, 0.1687, 0.8846], ["O", "4e", 0, 0.5485, 0.25], ["O", "8f", 0.0896, 0.3706, 0.1448], ["O", "8f", 0.1325, 0.2254, 0.2768], ["O", "8f", 0.1375, 0.0097, 0.7877], ["O", "8f", 0.124, 0.1083, 0.5776], ["O", "8f", 0.1582, 0.3919, 0.5214]], "relaxed_in": "r²SCAN+rVV10", "starting_structure": "a measured one from the Crystallography Open Database"}, "values": {"electron_mass_mₑ": 12, "electron_masses_by_direction_mₑ": {"at 19° from a": 4.2, "at 19° from the normal to the ab plane": "over 50", "along b": "over 50"}, "electron_density_of_states_mass_mₑ": 9.9, "effective_density_of_conduction_states_at_300_K_per_cm3": 7.8e+20, "conduction_bottom_at": "zone-boundary point k = (0.5, 0.5, −0.5)", "distance_to_the_next_conduction_band_of_its_spin_eV": 0.0, "distance_to_the_conduction_bottom_of_the_other_spin_eV": 1.21, "hole_mass_mₑ": 9.6, "hole_masses_by_direction_mₑ": {"at 16° from a": 3.7, "at 16° from the normal to the ab plane": 25, "along b": "over 50"}, "hole_density_of_states_mass_mₑ": 8.1, "effective_density_of_valence_states_at_300_K_per_cm3": 5.8e+20, "valence_top_at": "Γ", "distance_to_the_next_valence_band_of_its_spin_eV": 0.0, "distance_to_the_valence_top_of_the_other_spin_eV": 0.06}, "ground_state": {"method": "r²SCAN+rVV10", "program": "dft", "energy_above_hull_meV_per_atom": 133, "magnetic_order": "ferromagnetic", "kind_of_order_is_decided_in_this_method": false}, "notes_on_the_results": {"notes": ["Electrons, whose edge lies at the zone-boundary point k = (0.5, 0.5, −0.5): 4.20 mₑ at 19° from a, 120 at 19° from the normal to the ab plane and 1100 along b, with a harmonic mean of 12.1. Their density-of-states mass, that of one band with both spins which would hold as many carriers as all their valleys do, is 9.91 mₑ. At the edge's own wavevector, the next band of its spin lies 0.09 eV higher. Among the states within 0.1 eV of the edge, that vertical distance falls to zero. The other spin's edge lies about 1.21 eV higher.", "Holes, whose edge lies at Γ: 3.72 mₑ at 16° from a, 24.8 at 16° from the normal to the ab plane and 300 along b, with a harmonic mean of 9.61. Their density-of-states mass, that of one band with both spins which would hold as many carriers as all their valleys do, is 8.07 mₑ. At the edge's own wavevector, the next band of its spin lies 0.17 eV lower. Among the states within 0.1 eV of the edge, that vertical distance falls to zero. The other spin's edge lies about 0.06 eV lower.", "The gap of these bands, 1.91 eV, is well under HSE06's, 4.02, but HSE06 can overstate the gaps of such compounds, so either may be the nearer.", "The remaining notes are on the crystal's structure and ground state.", "The crystal's relaxation moved far from the starting structure.", "Its cell's b ends 6% longer than in the measured structure from which it began, which is beyond the usual error.", "The magnetic order is undecided, since the lowest states are too close to rank with confidence.", "The gap depends on the order: in r²SCAN+rVV10 and on the same k-points, another state, with opposed spins and no net moment, has a gap that is 0.07 eV wider."], "on_the_method": {"known_error": "We have no test on magnets or on bands as narrow as its electrons' and holes', whose masses depend strongly on the functional, and whose real carriers often hop as small polarons."}}, "run_times": {"this_property": ["r²SCAN+rVV10 single point with band energies, 6 runs (62 atoms, 75 k-points, spin-polarised): from 45 s (bands at 1 k-point) to 5.3 min (bands at 320 k-points) on 16 vCPUs (AMD EPYC), summing to 18 min.", "BoltzTraP2, band interpolation and Boltzmann transport (62 atoms, 10 bands, 465 irreducible k-points): 7 s on 4 vCPUs (AMD EPYC).", "Together these used 4.8 vCPU-hours."]}}